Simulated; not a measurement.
{"material": "amorphous Ni₅₁Cu₃₀P₁₉", "nominal_atomic_percent": {"Cu": 30.0, "Ni": 51.0, "P": 19.0}, "how_its_cells_were_made": "The learned potential PET-MAD-S 1.6 cooled 6 melts of about 100 atoms (starting temperature 1500 to 1800 K) at 16 to 20 K/ps, with its pressure corrected to DFT's, to 45% of their starting temperature, and then to 300 K in a few ps. VASP, in r²SCAN at one k-point, without spin, then relaxed each glass's atoms and volume at 0 K. So fast a quench leaves more disorder than a real glass has, and the composition may really crystallise or unmix.", "cells": 6, "density": {"method": "The volume that VASP's r²SCAN gave after the learned potential's quench.", "known_error": "Against 31 measured amorphous metals it was 3% high on average, and its root-mean-square error in a change was 9%.", "g_per_cm3": 8.13}, "resistivity": {"method": "Calculated by the Kubo–Greenwood formula, in r²SCAN without spin, by our plane-wave PAW DFT code, at 500 eV on a shifted 3×3×3 mesh. The formula's delta function is broadened to a half-width of 0.1 eV at 1/e of its height. The cells' conductivities are averaged over the axes and then over the cells. The structure is VASP's relaxed one, with no thermal motion, so the temperature enters only by the Fermi function. Spin–orbit coupling, localisation beyond the cell, and a real sample's impurities, voids and surfaces are left out.", "known_error": "It narrowly missed our bar on 93 measured amorphous metals with under 40% of Mn, Fe and Co. It was about 10% low on average, and the root-mean-square error of the logarithm was 26% (32% among films), against 53% for one constant. By a split made afterwards, the 71 that are based on transition metals give 21% against 28%, with 83% of clearly different pairs in the right order, where our bar is 85%. All ten that measure over 300 µΩ cm came out at 0.4 to 0.7 of that. Only one of the 93 held nitrogen, and none was a boride or phosphide of an early transition metal.", "numerical_tests": "In tests on other cells, a 4×4×4 mesh moved seven resistivities by −2 to +7%. In PBEsol, 200 atoms moved three glasses' by about 1%, and raised a better conductor's by 19%. Our own sum on VASP's matrix elements agreed within 3% in three cells, in r²SCAN and PBEsol.", "cautions": ["Some of these results are doubtful; see the notes after them."], "at_300_k_microohm_cm": 135.0, "its_standard_error_over_the_cells": 1.0, "by_cell_microohm_cm": {"1": 137.0, "2": 132.0, "3": 139.0, "4": 138.0, "5": 131.0, "6": 132.0}, "at_other_broadenings_microohm_cm": {"0.05 eV": 142.0, "0.2 eV": 133.0, "0.4 eV": 143.0}, "notes_on_the_results": {"cautions": ["In cells 1 and 2, the program found no broadening at which the conductivity is level at 300 K.", "Among the checked alloys that were calculated at 100 to 200 µΩ cm, one constant did as well as this method (22%), so a small difference from another such alloy may not be real."]}}, "thermal_conductivity": {"method": "The electrons' part is from the same Kubo–Greenwood sums, in r²SCAN without spin, by our plane-wave PAW DFT code. The vibrations' part is by the harmonic theory of Allen and Feldman, in r²SCAN without spin, by our plane-wave PAW DFT code. That relaxed the atoms of cells 1 and 2 again, and found the force constants by perturbation theory, at 500 eV and Γ with the levels smeared by 0.2 eV. They were interpolated to 4×4×4 wavevectors, and the theory's delta function was given a standard deviation of 0.61 to 0.64 meV. The structure is frozen at every temperature. Anharmonicity and the long free paths of sound waves are left out.", "known_error": "It failed our check on 17 totals from laboratories, with a root-mean-square error of the logarithm of 44%, against 42% for a guess from one resistivity for all. Without one paper's three Fe–Sn films, whose values are indirect, those are 27 and 39%. By a split made afterwards, the seven non-magnetic ones, all bulk glasses of Zr or Pd, give 9 and 15%, but are too few to judge by. The electrons' part has the resistivity's error. In five non-magnetic glasses the vibrations' part was 0.4 to 0.8 of what the measured total leaves after the Wiedemann–Franz law. Only room temperature was compared.", "total_at_300_k_w_per_m_k": 6.28, "electrons_part_at_300_k_w_per_m_k": 5.45, "their_lorenz_number_v2_per_k2": 2.45e-08, "vibrations_part_at_300_k_w_per_m_k": 0.83, "total_by_temperature_w_per_m_k": {"100 K": 2.43, "150 K": 3.45, "200 K": 4.4, "250 K": 5.34, "300 K": 6.28, "400 K": 8.15, "500 K": 10.0, "600 K": 11.8}}, "thermopower": {"method": "The same Kubo–Greenwood sums, in r²SCAN without spin, by our plane-wave PAW DFT code.", "known_error": "It isn't converged in the mesh or the broadening, and halving or doubling that flipped its sign in about a third of 270 alloys. In three papers' nine glasses, eight of them based on Ca or Ga, its sign was right, and its root-mean-square error was 4 µV/K, against 6 for guessing zero. It didn't follow their changes with composition.", "at_300_k_microvolt_per_k": 2.8, "its_standard_error_over_the_cells": 2.0, "at_other_broadenings_microvolt_per_k": {"0.05 eV": 5.7, "0.2 eV": 1.6}}, "density_of_states": {"method": "Our sums over the same levels, in r²SCAN without spin, by our plane-wave PAW DFT code, each broadened by exp(−x²/s²) with s = 0.15 eV, and counting both spins.", "known_error": "It wasn't checked against measurements. A measured Sommerfeld coefficient is larger than the bare one, by the electrons' coupling to vibrations and spins.", "at_the_fermi_level_per_ev_and_atom": 0.5, "bare_sommerfeld_coefficient_mj_per_k2_and_mole_of_atoms": 1.2, "by_depth_below_the_fermi_level_per_ev_and_atom": {"0.5 eV": 0.97, "1 eV": 1.86, "1.5 eV": 2.01, "2 eV": 2.01, "2.5 eV": 2.03, "3 eV": 1.99, "3.5 eV": 1.88, "4 eV": 1.53, "4.5 eV": 0.79, "5 eV": 0.32, "5.5 eV": 0.53, "6 eV": 0.43, "6.5 eV": 0.34, "7 eV": 0.31, "7.5 eV": 0.3, "8 eV": 0.28}}, "thermodynamics": {"method": "Our harmonic sums over the modes of cells 1 and 2, in r²SCAN without spin, by our plane-wave PAW DFT code, at constant volume and with no part for electrons or spins.", "known_error": "They weren't checked against measurements. They leave out anharmonicity, expansion, the glass transition and the configurational entropy.", "heat_capacity_j_per_g_k": {"100 K": 0.248, "150 K": 0.33, "200 K": 0.374, "250 K": 0.399, "300 K": 0.414, "400 K": 0.431, "500 K": 0.439, "600 K": 0.444}, "vibrational_entropy_at_300_k_j_per_k_and_mole_of_atoms": 30.2, "zero_point_energy_mev_per_atom": 37.8}, "run_times": ["r²SCAN ground state and Kubo–Greenwood sums in our DFT code, 6 runs (98 to 102 atoms): 125 to 229 s each on 16 vCPUs (AMD EPYC).", "r²SCAN relaxation, perturbation theory and Allen–Feldman sums in our DFT code, 2 runs (98 to 102 atoms): 650 to 674 s each on 16 vCPUs (AMD EPYC)."]}